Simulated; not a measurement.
{"formula": "Ca2BeP2", "space_group": "Cmc2_1", "property": "relaxed structure and formation energy", "method": {"name": "r²SCAN", "program": "dft", "known_error": "On compounds other than oxides and halides in our tests, it missed measured formation enthalpies by 0.06 eV per atom and volumes by 1.6% on average. Its competing phases and elements may have used any of our builds. Put on one zero, their energies agreed within 0.13 meV per atom in nine of ten, but about one magnetic run in fifty ended in another state."}, "notes": ["A learned potential took the relaxation's first steps, and DFT finished it. No distortion of lower symmetry was looked for, except any that an order of spins or orbitals brings, so the crystal may be unstable against one.", "The hull is built from a list of measured and predicted phases of these elements, in the same method. Most of those were relaxed by a learned potential and then loosely by DFT, which in a few left the potential's cell as it was.", "A label such as Ca1 counts that element's sites, in the structure's order.", "The formation energy is relative to fcc Ca, hcp Be and black P (measured enthalpies usually start from red P or else from white P, which lies higher)."], "caution": "Some of these results are doubtful; see the notes after them.", "values": {"formation_energy_eV_per_atom": -1.12, "energy_above_hull_meV_per_atom": 29, "cohesive_energy_eV_per_atom": 4.07, "band_gap_eV": 0.12, "gap_is_direct": false, "least_direct_gap_eV": 1.19, "density_g_per_cm3": 2.37, "volume_Å3_per_atom": 21.22, "magnetic_order": "none", "dimensions_of_bonding": 3, "is_polar": true, "nearest_neighbours_Å": {"Be–P": 2.13, "Ca–P": 2.87}, "neighbours": {"Ca1": "5 P (2 at 2.88, 2 at 2.91 and 1 at 2.92 Å) [CaP₅ square pyramid; 1 more P at 3.30 Å]", "Ca2": "5 P (2 at 2.87, 2 at 2.93 and 1 at 2.97 Å) [distorted CaP₅ square pyramid]", "Be": "3 P (1 at 2.13 and 2 at 2.21 Å) [BeP₃ trigonal plane]", "P1": "2 Be at 2.21 Å (122° apart) and 4 Ca (1 at 2.92, 2 at 2.93 and 1 at 2.97 Å)", "P2": "1 Be at 2.13 Å and 6 Ca (2 at 2.87, 2 at 2.88 and 2 at 2.91 Å)"}, "shortest_distances_of_other_pairs_Å": {"Ca–Be": 3.09, "Ca–Ca": 3.49, "Be–Be": 3.86}, "lowest_mixture_of_other_formulas": [{"formula": "Ca3P2", "space_group": "C2/m", "share_of_atoms": 0.5, "formation_energy_eV_per_atom": -1.334, "structure_is_from": "OQMD"}, {"formula": "CaBe2P2", "space_group": "P-3m1", "share_of_atoms": 0.5, "formation_energy_eV_per_atom": -0.86, "structure_is_from": "the Materials Project"}], "energy_above_that_mixture_meV_per_atom": -23}, "structure": {"cell": {"a": 3.86, "b": 16.126, "c": 6.817}, "sites": [["Ca", "4a", 0, 0.0236, 0], ["Ca", "4a", 0, 0.2079, 0.2976], ["Be", "4a", 0, 0.3783, 0.0874], ["P", "4a", 0, 0.1594, 0.7177], ["P", "4a", 0, 0.4236, 0.7934]], "relaxed_in": "r²SCAN", "before_relaxation": {"source": "a calculated one, made by putting other elements into a structure from the Materials Project or the Crystallography Open Database and relaxing it with the learned potential PET-OMat", "space_group": "Cmc2_1", "cell": {"a": 3.866, "b": 16.046, "c": 6.862}, "sites": [["Ca", "4a", 0, 0.0241, 0], ["Ca", "4a", 0, 0.2091, 0.3029], ["Be", "4a", 0, 0.3795, 0.0878], ["P", "4a", 0, 0.1592, 0.7159], ["P", "4a", 0, 0.4233, 0.7938]]}}, "notes_on_the_results": {"notes": ["With a gap as narrow as this crystal's, r²SCAN can put the wrong valley lowest, as it does in Ge.", "Through its 5 P, Ca1 shares edges with 6 Ca, and corners with 11 Ca (Ca–P–Ca 115 to 149°) and 6 Be. Through its 5 P, Ca2 shares edges with 4 Ca and 3 Be, and corners with 11 Ca (Ca–P–Ca 89 to 149°) and 2 Be. Through its 3 P, Be shares edges with 3 Ca, and corners with 8 Ca and 2 Be (Be–P–Be 122°).", "The crystal lies 29 meV per atom above another structure of this formula, one from our own calculations in space group Ibam. That structure has a formation energy of −1.149 eV per atom and 20.1 Å³ per atom, and is listed with 10 atoms in its primitive cell. On its own mesh of k-points, that structure's gap is 1.1 eV in r²SCAN.", "No moments survive from a start with parallel spins.", "The band gap is indirect, from Γ to a point near k = (0.52, 0, 0). The least direct gap lies at a point near k = (0, 0.39, 0). Here k is in the reciprocal axes of the conventional cell.", "In r²SCAN, a gap as narrow as this crystal's is often half the real one, or less."]}, "run_times": {"relaxation_and_ground_state": ["r²SCAN single point, 4 runs (10 atoms): from 7 s (60 k-points, light settings) to 25 s (48 k-points, spin-polarised) on 4 vCPUs (Intel Xeon), summing to 58 s.", "r²SCAN relaxation (10 atoms, 200 k-points, 5 steps): 22 s on 4 vCPUs (Intel Xeon 6975P-C).", "r²SCAN single point with band energies, 2 runs (10 atoms, 144 k-points): 30 s (bands at 25 k-points) and 35 s (bands at 143 k-points) on 4 vCPUs (Intel Xeon).", "Together these used 9.7 vCPU-minutes."]}}